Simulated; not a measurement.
{"formula": "C18H12CuN6S4", "space_group": "P-1", "property": "electric field gradients and quadrupole couplings", "method": {"name": "r²SCAN+rVV10", "program": "dft", "known_error": "In our tests on 74 crystals, none a known magnet or with a U, 83 quadrupole couplings lay typically 10% from the measured ones, but small ones can be far off, and in four salts with nearly degenerate d orbitals Fe's Mössbauer splittings were mostly 1.6 to 3 times too large."}, "notes": ["The gradients are for atoms at rest. Vzz is the tensor's principal value of largest size. A coupling is the size of eQVzz/h, for the isotope's tabulated quadrupole moment Q (Stone, IAEA, INDC(NDS)-0833, 2021). A site's number counts its element's sites in the structure's order.", "The gradients are those of the magnetic state, whose order, uneven filling of the orbitals or slight distortion can give a site a gradient or an asymmetry that the structure's symmetry forbids. Where it makes a site's atoms differ, the largest is given. An NQR line leaves out the hyperfine field of that order, which would split it.", "Our tests had no ²H, and no ¹⁴N in a molecule. Where water or a CH₃, NH₃ or NH₄ group turns, a measured coupling is an average, and can be far smaller.", "The remaining notes are on the crystal's structure and ground state.", "Without a U, the gap in r²SCAN+rVV10 of a compound with moments on an open d shell can be several times too narrow.", "r²SCAN+rVV10 can choose the wrong magnetic order, or give one to a crystal that really has none."], "caution": "Some of these results are doubtful; see the notes after them.", "structure": {"cell": {"a": 7.424, "b": 8.954, "c": 9.211, "alpha": 115.76, "beta": 95.1, "gamma": 108.2}, "sites": [["Cu", "1a", 0, 0, 0], ["C", "2i", 0.1551, 0.4848, 0.27], ["C", "2i", 0.1741, 0.7729, 0.4631], ["C", "2i", 0.2223, 0.4592, 0.3983], ["C", "2i", 0.2428, 0.7534, 0.5951], ["C", "2i", 0.263, 0.1911, 0.8342], ["C", "2i", 0.2669, 0.5949, 0.562], ["C", "2i", 0.3227, 0.2566, 0.7249], ["C", "2i", 0.3988, 0.2057, 0.9576], ["C", "2i", 0.3991, 0.6982, 0.0147], ["N", "2i", 0.1328, 0.6391, 0.3063], ["N", "2i", 0.2331, 0.6153, 0.989], ["N", "2i", 0.3646, 0.3025, 0.6281], ["H", "2i", 0.0829, 0.6554, 0.2091], ["H", "2i", 0.117, 0.3877, 0.1385], ["H", "2i", 0.1488, 0.8899, 0.4753], ["H", "2i", 0.2412, 0.3355, 0.3705], ["H", "2i", 0.2762, 0.8602, 0.7219], ["H", "2i", 0.3212, 0.576, 0.6632], ["S", "2i", 0.0129, 0.0826, 0.7992], ["S", "2i", 0.3307, 0.1092, 0.081]], "relaxed_in": "r²SCAN+rVV10", "starting_structure": "a measured one from the Crystallography Open Database"}, "values": {"sites": {"Cu": {"Vzz_1e21_V_per_m2": 3.47, "asymmetry": 0.2, "Vzz_axis": "at 51° to its shortest bond (to S)", "isotope": "63Cu", "quadrupole_coupling_size_MHz": 18.5, "highest_NQR_line_MHz": 9.3}, "C1": {"Vzz_1e21_V_per_m2": -3.58, "asymmetry": 0.7}, "C2": {"Vzz_1e21_V_per_m2": -3.42, "asymmetry": 0.68}, "C3": {"Vzz_1e21_V_per_m2": 3.45, "asymmetry": 0.24}, "C4": {"Vzz_1e21_V_per_m2": 3.28, "asymmetry": 0.19}, "C5": {"Vzz_1e21_V_per_m2": 0.89, "asymmetry": 0.72}, "C6": {"Vzz_1e21_V_per_m2": 4.54, "asymmetry": 0.09}, "C7": {"Vzz_1e21_V_per_m2": -3.51, "asymmetry": 0.07}, "C8": {"Vzz_1e21_V_per_m2": 0.84, "asymmetry": 0.99}, "C9": {"Vzz_1e21_V_per_m2": -3.64, "asymmetry": 0.1}, "N1": {"Vzz_1e21_V_per_m2": 1.59, "asymmetry": 0.64, "isotope": "14N", "quadrupole_coupling_size_MHz": 0.786, "highest_NQR_line_MHz": 0.716}, "N2": {"Vzz_1e21_V_per_m2": -7.27, "asymmetry": 0.23, "isotope": "14N", "quadrupole_coupling_size_MHz": 3.59, "highest_NQR_line_MHz": 2.9}, "N3": {"Vzz_1e21_V_per_m2": -7.82, "asymmetry": 0.22, "isotope": "14N", "quadrupole_coupling_size_MHz": 3.87, "highest_NQR_line_MHz": 3.11}, "H1": {"Vzz_1e21_V_per_m2": 3.09, "asymmetry": 0.13, "isotope": "2H", "quadrupole_coupling_size_MHz": 0.213, "highest_NQR_line_MHz": 0.167}, "H2": {"Vzz_1e21_V_per_m2": 2.74, "asymmetry": 0.08, "isotope": "2H", "quadrupole_coupling_size_MHz": 0.189, "highest_NQR_line_MHz": 0.146}, "H3": {"Vzz_1e21_V_per_m2": 2.77, "asymmetry": 0.08, "isotope": "2H", "quadrupole_coupling_size_MHz": 0.192, "highest_NQR_line_MHz": 0.148}, "H4": {"Vzz_1e21_V_per_m2": 2.82, "asymmetry": 0.04, "isotope": "2H", "quadrupole_coupling_size_MHz": 0.195, "highest_NQR_line_MHz": 0.148}, "H5": {"Vzz_1e21_V_per_m2": 2.83, "asymmetry": 0.06, "isotope": "2H", "quadrupole_coupling_size_MHz": 0.195, "highest_NQR_line_MHz": 0.149}, "H6": {"Vzz_1e21_V_per_m2": 2.81, "asymmetry": 0.02, "isotope": "2H", "quadrupole_coupling_size_MHz": 0.194, "highest_NQR_line_MHz": 0.147}, "S1": {"Vzz_1e21_V_per_m2": 18.5, "asymmetry": 0.15, "isotope": "33S", "quadrupole_coupling_size_MHz": 31.1, "highest_NQR_line_MHz": 15.6}, "S2": {"Vzz_1e21_V_per_m2": 18.9, "asymmetry": 0.15, "isotope": "33S", "quadrupole_coupling_size_MHz": 31.7, "highest_NQR_line_MHz": 15.9}}}, "ground_state": {"method": "r²SCAN+rVV10", "program": "dft", "energy_above_hull_meV_per_atom": 289, "magnetic_order": "ferromagnetic", "kind_of_order_is_decided_in_this_method": false}, "notes_on_the_results": {"notes": ["By Löwdin's projections, Cu's d orbitals hold 9.54 electrons, and dxy + dx²−y² − (dxz + dyz)/2 − dz² is +0.19, with z along the axis of Vzz. These counts move charge from anions to cations, so they compare only between sites with like neighbours, and to about 0.03 electron. A positive imbalance makes Vzz more positive, but uneven p orbitals, which aren't counted, often outweigh it.", "Where the asymmetry is near 1, Vzz's sign and axis say little.", "The remaining notes are on the crystal's structure and ground state.", "The magnetic order is undecided, since the lowest states are too close to rank with confidence. The spins lie 7.4 Å or more apart and hardly couple, so they would be paramagnetic at all but the lowest temperatures."]}, "run_times": {"this_property": ["r²SCAN+rVV10 single point with electric field gradients (41 atoms, 80 k-points, spin-polarised): 73 s on 16 vCPUs (AMD EPYC).", "r²SCAN+rVV10 single point (41 atoms, 80 k-points, spin-polarised): 93 s on 16 vCPUs (AMD EPYC).", "Together these used 44 vCPU-minutes."]}}